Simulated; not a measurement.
{"formula": "CrSe2", "space_group": "P-3m1", "property": "relaxed structure and formation energy", "method": {"name": "r²SCAN+rVV10", "program": "dft", "known_error": "On layered crystals in our tests, it missed measured formation enthalpies by 0.08 eV per atom and volumes by 1.9% on average. Its competing phases and elements may have used any of our builds. Put on one zero, their energies agreed within 0.13 meV per atom in nine of ten, but about one magnetic run in fifty ended in another state."}, "notes": ["A learned potential took the relaxation's first steps, and DFT finished it. No distortion of lower symmetry was looked for, except any that an order of spins or orbitals brings, so the crystal may be unstable against one.", "The hull is built from a list of measured and predicted phases of these elements, in the same method. Most of those were relaxed by a learned potential and then loosely by DFT, which in a few left the potential's cell as it was.", "In our tests the cohesive energies of 22 transition metals missed by 0.4 eV per atom on average, and a compound carries its elements' errors in proportion.", "The states at the Fermi level are averaged over about 0.1 eV.", "The formation energy is relative to antiferromagnetic bcc Cr and trigonal Se.", "The relaxed crystal is itself among the listed phases, one from the Materials Project.", "Without a U, r²SCAN+rVV10 can turn an insulating sulfide or selenide with moments into a metal, as r²SCAN did GaV₄S₈ in our tests, though most such metals had no gap in HSE06 either.", "r²SCAN+rVV10 can give a metal moments that are too large, or that the real one lacks, and can choose the wrong order.", "r²SCAN's large moments on Cr made several metals' volumes over 5% too large in our tests."], "values": {"formation_energy_eV_per_atom": -0.652, "energy_above_hull_meV_per_atom": 43, "cohesive_energy_eV_per_atom": 3.7, "band_gap_eV": 0.0, "states_at_fermi_level_per_eV_per_atom": 0.49, "unenhanced_sommerfeld_coefficient_mJ_per_K2_per_mol_of_atoms": 1.16, "density_g_per_cm3": 5.74, "volume_Å3_per_atom": 20.24, "magnetic_order": "ferromagnetic", "kind_of_order_is_decided_in_this_method": true, "net_moment_μB_per_formula_unit": 2.3, "dimensions_of_bonding": 2, "is_polar": false, "nearest_neighbours_Å": {"Cr–Se": 2.49}, "neighbours": {"Cr": "6 Se at 2.49 Å [CrSe₆ octahedron]", "Se": "3 Cr at 2.49 Å"}, "shortest_distances_of_other_pairs_Å": {"Cr–Cr": 3.52}, "lowest_mixture_of_other_formulas": [{"formula": "Cr2Se3", "space_group": "R-3", "share_of_atoms": 0.833, "formation_energy_eV_per_atom": -0.834, "structure_is_from": "the Materials Project"}, {"formula": "Se", "share_of_atoms": 0.167}], "energy_above_that_mixture_meV_per_atom": 43}, "measured": ["Measured on CrSe2 (1H (trigonal prismatic) monolayer, P63/mmc): band gap 0.75 eV (monolayer, film, nanostructure, scanning tunneling spectroscopy)."], "structure": {"cell": {"a": 3.516, "c": 5.671}, "sites": [["Cr", "1a", 0, 0, 0], ["Se", "2d", "1/3", "2/3", 0.253]], "relaxed_in": "r²SCAN+rVV10", "before_relaxation": {"source": "a calculated one from the Alexandria database", "space_group": "C2/m", "cell": {"a": 13.239, "b": 3.523, "c": 6.011, "beta": 114.57}, "sites": [["Cr", "4i", 0.2494, 0, 0.2744], ["Se", "4i", 0.1389, 0, 0.8142], ["Se", "4i", 0.3798, 0, 0.7028]]}}, "notes_on_the_results": {"notes": ["The crystal's relaxation began in space group C2/m with 6 atoms in the primitive cell, and ended within 0.03 Å of the higher symmetry of space group P-3m1.", "Through its 6 Se, Cr shares edges with 6 Cr.", "The strongest bonds, judged by their lengths, form layers, and the shortest contact between those is Se–Se at 3.46 Å.", "Another structure of this formula, one from the Materials Project in space group C2/m, lies 87 meV per atom above the crystal."]}, "run_times": {"relaxation_and_ground_state": ["The learned potential PET-OMat, first guess at the structure, which DFT may not use (6 atoms): 6 s on 4 vCPUs (AMD EPYC).", "r²SCAN+rVV10 single point, 2 runs (6 atoms): 12 s (80 k-points, spin-polarised) and 13 s (288 k-points, light settings) on 4 vCPUs (Intel Xeon).", "r²SCAN+rVV10 single point, 14 runs (spin-polarised): from 5 s (6 atoms, 300 k-points, light settings) to 20 s (3 atoms, 3,456 k-points) on 16 vCPUs, summing to 2.2 min.", "r²SCAN+rVV10 relaxation, 11 runs (spin-polarised): from 10 s (6 atoms, 324 k-points, 5 steps) to 2.1 min (24 atoms, 192 k-points, 3 steps) on 16 vCPUs (Intel Xeon), summing to 7.2 min.", "r²SCAN+rVV10 single point with band energies (3 atoms, 3,456 k-points, bands at 927 k-points, spin-polarised): 21 s on 16 vCPUs (Intel Xeon).", "Together these used 2.6 vCPU-hours."]}}